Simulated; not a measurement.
{"formula": "Mg5NiAg2", "space_group": "Pbam", "property": "Bader charges", "method": {"name": "r²SCAN, with Bader's analysis of the density", "program": "our DFT code", "known_error": "In our tests on over 100 crystals, our DFT code's and VASP's mean charges of an element differed by 0.01 e in the median, and by about 0.3 e at most, in perchlorates, where our DFT code's match a calculation with all the electrons."}, "notes": ["Sites are numbered by element in the order of the structure's list, and are given only where an element's atoms differ by 0.05 e or more.", "A Bader charge is not an oxidation state: in a salt it's usually smaller, and in an alloy it also counts how the atoms share the space.", "Our own script averages the atoms' charges, and gives any maximum of the density on a bond between two like atoms of a non-metal or metalloid to those atoms.", "Electrons between the atoms, as in an electride, count as an atom's unless the density has a maximum there."], "structure": {"cell": {"a": 5.718, "b": 11.127, "c": 4.484}, "sites": [["Mg", "2a", 0, 0, 0], ["Mg", "4g", 0.1067, 0.2706, 0], ["Mg", "4h", 0.1654, 0.6053, 0.5], ["Ni", "2c", 0, 0.5, 0], ["Ag", "4h", 0.1623, 0.8678, 0.5]], "relaxed_in": "r²SCAN", "starting_structure": "a calculated one from the Alexandria database"}, "values": {"mean_charges_e": {"Mg": 1.46, "Ni": -2.65, "Ag": -2.34}, "charges_of_unlike_sites_e": {"Mg1": 1.5, "Mg2": 1.41, "Mg3": 1.5}, "mean_basin_volumes_Å3": {"Mg": 7.0, "Ni": 34.3, "Ag": 36.7}}, "ground_state": {"method": "r²SCAN", "program": "our DFT code", "energy_above_hull_meV_per_atom": 50, "magnetic_order": "none"}, "run_times": {"this_property": ["Our DFT code, r²SCAN single point with Bader charges (16 atoms, 336 k-points): 29 s on 16 vCPUs (Intel Xeon)."]}}